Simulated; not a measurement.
{"formula": "Lu(OH)2Cl", "space_group": "Pnma", "property": "phonon spectrum", "method": {"name": "harmonic phonons by finite displacements in r²SCAN+rVV10", "program": "The DFT code for the forces and phonopy 4.13 for the interpolation, with our own scripts for the force constants and sums", "known_error": "In our tests of r²SCAN on insulators without moments, the highest optical frequency at Γ, without any longitudinal shift, was typically 1.3% from the measured one (91 crystals) and the entropy at 298 K 1.2% (62), with nine in ten within about 6 and 4%, but one soft polar mode was 30% too low."}, "notes": ["The force constants are from frozen waves at 8 distinct wavevectors, on a superlattice that is at least 6 Å across.", "The LO–TO splitting is from Born charges and ε∞ found by perturbation theory with r²SCAN.", "The optical frequencies at Γ are without the shift of the longitudinal modes.", "The sums over the modes are given whether or not the crystal survives to each temperature, and leave out anharmonicity and thermal expansion.", "An instability between the calculated wavevectors could be missed, as could a weak one to a uniform strain.", "The Debye temperature is that of a Debye spectrum with the same mean frequency, and can lie far from the usual one, which rests on the sound waves.", "The dispersion's lines are in the reciprocal axes of the conventional cell, and run from Γ up to the wave that doubles the primitive cell. A point with * is interpolated, which is least sure for the lowest branches, and can make a real mode imaginary. At ζ = 0 the longitudinal modes have their shift for that direction. On a superlattice under 10 Å across, a low mode with * can be off by half or more, as one was in our test of HfVGe.", "Wavevectors q are in the reciprocal axes of the conventional cell.", "The remaining notes are on the crystal's structure and ground state.", "The gap in r²SCAN+rVV10 is typically 20 to 30% too narrow, by our tests."], "caution": "Some of these results are doubtful; see the notes after them.", "values": {"has_imaginary_modes": false, "highest_frequency_cm-1": 3709, "optical_frequencies_at_gamma_cm-1": [37, 43, 71, 99, 103, 104, 107, 116, 119, 130, 130, 141, 145, 158, 159, 161, 170, 197, 203, 206, 236, 269, 269, 292, 292, 326, 326, 329, 330, 332, 332, 368, 373, 383, 383, 396, 396, 407, 421, 438, 440, 456, 459, 481, 494, 614, 615, 640, 642, 759, 760, 761, 765, 770, 772, 776, 780, 842, 853, 865, 866, 3653, 3656, 3656, 3659, 3686, 3687, 3690, 3708], "highest_longitudinal_frequency_at_gamma_cm-1": 3709, "frequencies_at_zone_boundary_cm-1": {"q = (1/2, 0, 0)": [25, 25, 29, 29, 49, 49, 102, 102, 106, 106, 117, 117, 130, 130, 143, 143, 159, 159, 168, 168, 203, 203, 245, 245, 269, 269, 292, 292, 326, 326, 330, 330, 331, 331, 370, 370, 383, 383, 396, 396, 421, 421, 439, 439, 458, 458, 494, 494, 614, 614, 641, 641, 759, 759, 763, 763, 771, 771, 778, 778, 852, 852, 865, 865, 3655, 3655, 3660, 3660, 3688, 3688, 3709, 3709], "q = (0, 0, 1/2)": [50, 50, 72, 72, 74, 74, 82, 82, 123, 123, 132, 132, 133, 133, 140, 140, 142, 142, 147, 147, 195, 195, 208, 208, 271, 271, 309, 309, 319, 319, 339, 339, 352, 352, 375, 375, 387, 387, 387, 387, 430, 430, 434, 434, 469, 469, 475, 475, 618, 618, 637, 637, 768, 768, 774, 774, 798, 798, 810, 810, 842, 842, 849, 849, 3654, 3654, 3659, 3659, 3687, 3687, 3693, 3693], "q = (1/2, 0, 1/2)": [53, 53, 70, 70, 76, 76, 80, 80, 123, 123, 132, 132, 132, 132, 139, 139, 142, 142, 147, 147, 198, 198, 205, 205, 271, 271, 309, 309, 320, 320, 339, 339, 352, 352, 375, 375, 387, 387, 387, 387, 431, 431, 433, 433, 469, 469, 474, 474, 618, 618, 637, 637, 768, 768, 774, 774, 803, 803, 804, 804, 842, 842, 849, 849, 3655, 3655, 3659, 3659, 3689, 3689, 3691, 3691], "q = (0, 1/2, 0)": [74, 74, 80, 80, 119, 119, 119, 119, 139, 139, 142, 142, 166, 166, 172, 172, 181, 181, 183, 183, 203, 203, 204, 204, 274, 274, 274, 274, 334, 334, 336, 336, 350, 350, 356, 356, 396, 396, 400, 400, 436, 436, 438, 438, 455, 455, 456, 456, 675, 675, 679, 679, 728, 728, 729, 729, 826, 826, 832, 832, 877, 877, 877, 877, 3655, 3655, 3656, 3656, 3678, 3678, 3678, 3678], "q = (1/2, 1/2, 0)": [77, 77, 77, 77, 119, 119, 119, 119, 140, 140, 140, 140, 169, 169, 169, 169, 182, 182, 182, 182, 203, 203, 203, 203, 274, 274, 274, 274, 335, 335, 335, 335, 353, 353, 353, 353, 398, 398, 398, 398, 437, 437, 437, 437, 455, 455, 455, 455, 677, 677, 677, 677, 728, 728, 728, 728, 829, 829, 829, 829, 877, 877, 877, 877, 3656, 3656, 3656, 3656, 3678, 3678, 3678, 3678], "q = (0, 1/2, 1/2)": [81, 81, 82, 82, 109, 109, 109, 109, 132, 132, 133, 133, 172, 172, 176, 176, 182, 182, 187, 187, 200, 200, 207, 207, 282, 282, 290, 290, 306, 306, 309, 309, 366, 366, 369, 369, 401, 401, 403, 403, 413, 413, 416, 416, 470, 470, 473, 473, 686, 686, 690, 690, 704, 704, 705, 705, 824, 824, 825, 825, 894, 894, 896, 896, 3655, 3655, 3656, 3656, 3678, 3678, 3678, 3678], "q = (1/2, 1/2, 1/2)": [82, 82, 82, 82, 109, 109, 109, 109, 132, 132, 132, 132, 174, 174, 174, 174, 184, 184, 184, 184, 204, 204, 204, 204, 286, 286, 286, 286, 308, 308, 308, 308, 367, 367, 367, 367, 402, 402, 402, 402, 414, 414, 414, 414, 471, 471, 471, 471, 688, 688, 688, 688, 704, 704, 704, 704, 824, 824, 824, 824, 895, 895, 895, 895, 3656, 3656, 3656, 3656, 3678, 3678, 3678, 3678]}, "dispersion_cm-1": {"(ζ, 0, 0)": {"ζ = 0": [0, 0, 0, 37, 43, 71, 99, 103, 104, 107, 116, 119, 130, 130, 141, 145, 159, 161, 165, 170, 203, 206, 236, 252, 269, 269, 292, 292, 326, 326, 329, 330, 332, 332, 368, 374, 383, 383, 396, 396, 421, 421, 438, 440, 456, 459, 494, 495, 614, 615, 640, 642, 759, 760, 761, 765, 770, 772, 776, 780, 850, 853, 865, 866, 3653, 3656, 3659, 3661, 3687, 3690, 3708, 3709], "ζ = 1/4*": [13, 15, 26, 34, 39, 65, 100, 104, 104, 107, 117, 118, 130, 130, 141, 145, 159, 160, 167, 169, 203, 205, 239, 250, 269, 269, 292, 292, 326, 326, 329, 330, 332, 332, 368, 373, 383, 383, 396, 396, 421, 421, 438, 440, 457, 459, 494, 495, 614, 615, 640, 642, 759, 760, 761, 764, 770, 772, 777, 780, 850, 853, 865, 865, 3654, 3656, 3659, 3661, 3687, 3689, 3708, 3709], "ζ = 1/2": [25, 25, 29, 29, 49, 49, 102, 102, 106, 106, 117, 117, 130, 130, 143, 143, 159, 159, 168, 168, 203, 203, 245, 245, 269, 269, 292, 292, 326, 326, 330, 330, 331, 331, 370, 370, 383, 383, 396, 396, 421, 421, 439, 439, 458, 458, 494, 494, 614, 614, 641, 641, 759, 759, 763, 763, 771, 771, 778, 778, 852, 852, 865, 865, 3655, 3655, 3660, 3660, 3688, 3688, 3709, 3709]}, "(0, ζ, 0)": {"ζ = 0": [0, 0, 0, 37, 43, 71, 99, 103, 104, 107, 116, 119, 130, 141, 145, 158, 159, 160, 161, 170, 197, 203, 206, 236, 269, 292, 292, 306, 326, 326, 329, 332, 332, 364, 368, 373, 383, 383, 396, 396, 407, 421, 438, 440, 456, 459, 481, 494, 614, 640, 642, 722, 759, 760, 761, 770, 771, 772, 776, 780, 842, 853, 865, 866, 3653, 3656, 3656, 3659, 3686, 3687, 3690, 3708], "ζ = 1/4*": [49, 60, 69, 73, 93, 96, 119, 122, 123, 125, 144, 149, 149, 149, 151, 157, 173, 174, 176, 184, 192, 193, 194, 197, 284, 288, 295, 296, 307, 308, 341, 342, 353, 354, 358, 359, 399, 400, 410, 410, 423, 424, 429, 433, 455, 455, 464, 466, 652, 662, 693, 699, 727, 729, 733, 739, 809, 812, 819, 829, 852, 858, 863, 870, 3653, 3654, 3656, 3659, 3681, 3682, 3682, 3690], "ζ = 1/2": [74, 74, 80, 80, 119, 119, 119, 119, 139, 139, 142, 142, 166, 166, 172, 172, 181, 181, 183, 183, 203, 203, 204, 204, 274, 274, 274, 274, 334, 334, 336, 336, 350, 350, 356, 356, 396, 396, 400, 400, 436, 436, 438, 438, 455, 455, 456, 456, 675, 675, 679, 679, 728, 728, 729, 729, 826, 826, 832, 832, 877, 877, 877, 877, 3655, 3655, 3656, 3656, 3678, 3678, 3678, 3678]}, "(0, 0, ζ)": {"ζ = 0": [0, 0, 0, 37, 43, 71, 99, 103, 104, 107, 116, 130, 130, 136, 141, 145, 158, 159, 161, 170, 197, 203, 218, 236, 269, 269, 292, 326, 326, 329, 329, 330, 332, 332, 373, 383, 383, 396, 396, 397, 407, 427, 438, 440, 456, 459, 481, 494, 614, 615, 640, 642, 760, 761, 765, 770, 772, 776, 780, 828, 842, 853, 865, 866, 3653, 3656, 3659, 3660, 3686, 3687, 3690, 3708], "ζ = 1/4*": [28, 41, 54, 57, 65, 66, 95, 97, 100, 106, 126, 128, 134, 138, 138, 144, 150, 154, 155, 161, 196, 202, 212, 214, 270, 270, 315, 316, 319, 320, 336, 336, 337, 349, 374, 380, 382, 385, 385, 396, 425, 431, 436, 436, 460, 462, 481, 484, 616, 616, 638, 640, 763, 767, 775, 778, 778, 784, 785, 824, 841, 848, 858, 859, 3653, 3655, 3659, 3659, 3686, 3687, 3690, 3702], "ζ = 1/2": [50, 50, 72, 72, 74, 74, 82, 82, 123, 123, 132, 132, 133, 133, 140, 140, 142, 142, 147, 147, 195, 195, 208, 208, 271, 271, 309, 309, 319, 319, 339, 339, 352, 352, 375, 375, 387, 387, 387, 387, 430, 430, 434, 434, 469, 469, 475, 475, 618, 618, 637, 637, 768, 768, 774, 774, 798, 798, 810, 810, 842, 842, 849, 849, 3654, 3654, 3659, 3659, 3687, 3687, 3693, 3693]}}, "density_of_states": {"bin_width_cm-1": 200, "percent_of_modes": [31, 23, 13, 12, 10, 0, 0, 0, 0, 0, 0, 0, 0, 0, 0, 0, 0, 0, 11]}, "mean_frequency_cm-1": 750, "mean_frequency_by_element_cm-1": {"Lu": 127, "O": 445, "H": 1655, "Cl": 173}, "debye_temperature_of_the_mean_frequency_K": 1439, "widest_gap_cm-1": 2757, "branch_groups": [{"branches": 24, "range_cm-1": [0, 252], "kinetic_energy_percent": {"Cl": 47, "Lu": 47}}, {"branches": 24, "range_cm-1": [269, 495], "kinetic_energy_percent": {"O": 89}}, {"branches": 16, "range_cm-1": [614, 896], "kinetic_energy_percent": {"H": 93}}, {"branches": 4, "range_cm-1": [3653, 3661], "kinetic_energy_percent": {"H": 94}}, {"branches": 4, "range_cm-1": [3677, 3709], "kinetic_energy_percent": {"H": 94}}], "zero_point_energy_meV_per_atom": 139.5, "vibrational_free_energy_meV_per_atom": {"50 K": 139, "100 K": 138, "200 K": 129, "298 K": 114, "600 K": 36, "1000 K": -115}, "vibrational_entropy_J_per_K_mol_atoms": {"50 K": 1.5, "100 K": 4.9, "200 K": 11.9, "298 K": 17.8, "600 K": 30.7, "1000 K": 41.4}, "isochoric_heat_capacity_J_per_K_mol_atoms": {"50 K": 3.0, "100 K": 7.3, "200 K": 13.0, "298 K": 16.3, "600 K": 20.2, "1000 K": 21.8}, "isochoric_specific_heat_at_298_K_J_per_g_K": 0.4, "mean_on_site_force_constant_N_per_m": {"Lu": 230, "O": 392, "H": 274, "Cl": 70}, "rms_displacement_along_one_axis_at_298_K_Å": {"Lu": 0.076, "O": 0.085, "H": 0.156, "Cl": 0.102}, "rms_displacement_along_one_axis_at_0_K_Å": {"Lu": 0.031, "O": 0.056, "H": 0.136, "Cl": 0.055}, "rms_displacement_by_axis_at_298_K_Å": {"Lu": {"a": 0.09, "b": 0.064, "c": 0.072}, "O": {"a": 0.088, "b": 0.086, "c": 0.082}, "H": {"a": 0.12, "b": 0.178, "c": 0.163}, "Cl": {"a": 0.098, "b": 0.097, "c": 0.11}}}, "structure": {"cell": {"a": 12.556, "b": 3.493, "c": 6.138}, "sites": [["Lu", "4c", 0.0537, 0.25, 0.2498], ["O", "4c", 0.0468, 0.25, 0.6306], ["O", "4c", 0.4197, 0.25, 0.5002], ["H", "4c", 0.1181, 0.25, 0.6919], ["H", "4c", 0.3465, 0.25, 0.4508], ["Cl", "4c", 0.2875, 0.25, 0.8877]], "relaxed_in": "r²SCAN+rVV10", "starting_structure": "a measured one from the Crystallography Open Database"}, "ground_state": {"method": "r²SCAN+rVV10", "program": "dft", "energy_above_hull_meV_per_atom": 0, "magnetic_order": "none"}, "notes_on_the_results": {"notes": ["The zone's boundary is listed only where a wave doubles the cell. The softest mode there has 76% of its kinetic energy on Lu, 13% on O and 10% on Cl, and moves the atoms mostly along c.", "The displacements are rough, since they rest on long waves that slide layers, chains or molecules past one another."]}, "run_times": {"this_property": ["r²SCAN+rVV10 single point (24 atoms, 48 k-points): 13 s on 4 vCPUs (AMD EPYC).", "r²SCAN+rVV10 single point, 98 runs: from 7 s (24 atoms, 48 k-points) to 40 s (48 atoms, 24 k-points) on 16 vCPUs, summing to 28 min.", "r²SCAN DFPT permittivity and Born charges with their ground state (24 atoms, 36 k-points, further k-points of its own for the field's response): 14 s on 16 vCPUs (AMD EPYC).", "phonopy, phonon spectrum and thermal properties from given force constants (24 atoms): 5 s on 4 vCPUs (AMD EPYC).", "phonopy, phonon density of states from given force constants (24 atoms): 2 s on 4 vCPUs (AMD EPYC).", "phonopy, phonon dispersion from given force constants (24 atoms): 2 s on 4 vCPUs (AMD EPYC).", "Together these used 7.6 vCPU-hours."]}}